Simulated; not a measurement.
{"formula": "PbTeO4", "space_group": "C2/c", "property": "spin–orbit splittings at the band edges", "method": {"name": "r²SCAN with spin–orbit coupling", "program": "dft", "known_error": "In our tests on 11 semiconductors with no atom heavier than tellurium, r²SCAN's split-off energies were typically 5% under the measured ones (in Carrier and Wei, arXiv:cond-mat/0403409), while its gaps are usually too narrow, and its spin splittings have had only one test against measurement (Sakano et al., arXiv:1205.3005)."}, "notes": ["The bands, and so the gap, were made self-consistent with spin–orbit coupling, with no atom moved.", "The crystal has an inversion, which with time reversal keeps every level twofold, so no band's spins are split.", "Coordinates of k are in the reciprocal axes of the conventional cell.", "The remaining notes are on the crystal's structure and ground state.", "The gap in r²SCAN is typically 20 to 30% too narrow, by our tests."], "structure": {"cell": {"a": 12.392, "b": 4.97, "c": 5.449, "beta": 105.66}, "sites": [["Pb", "4e", 0, 0.2431, 0.25], ["Te", "4c", 0.25, 0.25, 0], ["O", "8f", 0.1044, 0.384, 0.9406], ["O", "8f", 0.1969, 0.0486, 0.6773]], "relaxed_in": "r²SCAN", "starting_structure": "a calculated one from the Open Quantum Materials Database"}, "values": {"r²SCAN_gap_without_the_coupling_eV": 2.45, "r²SCAN_gap_with_the_coupling_eV": 2.38, "valence_top_at": "near k = (0.42, 0, 0.15)", "conduction_bottom_at": "near k = (0.21, 0, 0.06)", "valence_spin_splitting_meV": 0, "valence_spin_splitting_coefficient_α_eV_Å": 0, "conduction_spin_splitting_meV": 0, "conduction_spin_splitting_coefficient_α_eV_Å": 0}, "ground_state": {"method": "r²SCAN", "program": "dft", "energy_above_hull_meV_per_atom": 0, "magnetic_order": "none"}, "notes_on_the_results": {"notes": ["Without the coupling, neither edge is a threefold level that lies clear of the other bands, so no split-off energy is given."]}, "run_times": {"this_property": ["r²SCAN+SOC single point with band energies (12 atoms, 60 k-points, with a search for the band edges over many further k-points): 16 s on 16 vCPUs (AMD EPYC)."]}}